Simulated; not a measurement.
{"formula": "Ti2Pd3", "space_group": "Cmcm", "property": "thermal expansion", "method": {"name": "the quasi-harmonic approximation to first order (Grüneisen's relation), by finite displacements in r²SCAN", "program": "The DFT code for the forces and stresses, with our own scripts for the phonons and their sums", "known_error": "In our test of r²SCAN on 24 metals, mostly elements, the mean coefficient near 300 K was typically 10% from the measured one, and nine in ten were within 27%, while along an axis r²SCAN and PBEsol differed by up to 7 × 10⁻⁶/K in seven metals, and by 17 in a layered one."}, "notes": ["The phonons are frozen waves at 2 special wavevectors, in supercells of up to 20 atoms, with the crystal pulled and pushed by up to 0.8%.", "The modes and the stiffness are kept as at 0 K, so above 300 K a real crystal's coefficient usually rises further than these do.", "The full quasi-harmonic approximation, which lets the crystal soften as it swells, is no surer than the first order. Here the full approximation takes each frequency as a straight line in the strain. In our test on seven cubic crystals, a fifth to a third of its rise over the first-order value came from that simplification.", "In our test, a finer set of wavevectors typically moved the Grüneisen parameter of a group of modes by under 0.1, but by up to 0.4, and its mean frequency by up to 6%.", "The listed modes are at the volume of 0 K, and their Grüneisen parameters are for pressure from all sides. A single mode's is less sure than a group's, above all at a low frequency.", "In a metal the axes are much less sure than their mean.", "Left out are defects, melting and other changes of phase, and any anharmonicity beyond the modes' shift with strain.", "A mean coefficient is over the directions, and at one temperature unless a range is named. The bulk moduli are Reuss's bound. Those at 0 and 300 K are the static lattice's at those temperatures' volumes, so they have only the softening that comes from swelling. The modes are grouped by frequency, and their Grüneisen parameters are weighted by heat capacity. Those, the thermal pressures and any compliances are at the volume of 0 K with zero-point motion, and the mean coefficient is the thermal pressure over three times the modulus there.", "Wavevectors q are in the reciprocal axes of the conventional cell."], "caution": "Some of these results are doubtful; see the notes after them.", "values": {"mean_linear_expansion_at_300_K_1e-6_per_K": 11.7, "expansion_by_axis_at_300_K_1e-6_per_K": {"a": 28, "b": -11.5, "c": 18.6}, "thermal_pressure_by_axis_at_300_K_MPa_per_K": {"a": 7.4, "b": 3.2, "c": 6.5}, "compliances_at_0_K_per_TPa": {"S11": 5.94, "S22": 6.21, "S33": 5.27, "S12": -2.5, "S13": -1.22, "S23": -1.99}, "mean_linear_expansion_by_temperature_1e-6_per_K": {"100 K": 8.6, "200 K": 11.1, "300 K": 11.7, "400 K": 12.0, "500 K": 12.1, "700 K": null, "1000 K": null, "1300 K": null}, "mean_linear_expansion_from_300_to_1000_K_1e-6_per_K": null, "fully_quasi_harmonic_expansion_at_300_K_1e-6_per_K": 13.3, "electrons_part_of_expansion_1e-6_per_K": 0.1, "mean_gruneisen_parameter_at_300_K": 2.26, "mean_frequency_by_third_of_the_modes_cm-1": {"lowest": 86, "middle": 150, "highest": 226}, "gruneisen_parameter_by_third_of_the_modes": {"lowest": 2.7, "middle": 2.1, "highest": 2.0}, "part_of_mean_expansion_by_third_of_the_modes_1e-6_per_K": {"lowest": 4.8, "middle": 3.6, "highest": 3.3}, "thermal_pressure_at_300_K_MPa_per_K": 5.9, "zero_point_swelling_percent_of_volume": 0.38, "volume_at_300_K_Å3_per_atom": 15.59, "density_at_300_K_g_per_cm3": 8.84, "static_bulk_modulus_GPa": 169, "bulk_modulus_at_0_K_GPa": 167, "bulk_modulus_at_300_K_GPa": 161, "heat_capacity_at_constant_pressure_at_300_K_J_per_K_mol_atoms": 24.8, "specific_heat_at_300_K_J_per_g_K": 0.299, "electrons_part_of_heat_capacity_J_per_K_mol_atoms": 0.5, "calculated_wavevectors": [{"at": "q = (1, 0, 1/2)", "percent_of_zone": 50.0, "modes_as_cm-1_and_gruneisen_parameter": [[63, 3.5], [63, 3.5], [65, 2.3], [65, 2.3], [93, 2.1], [93, 2.1], [95, 2.6], [95, 2.6], [97, 2.4], [97, 2.4], [133, 2.7], [133, 2.7], [138, 2.5], [138, 2.5], [142, 2.3], [142, 2.3], [165, 1.2], [165, 1.2], [187, 2.51], [187, 2.51], [206, 2.19], [206, 2.19], [209, 1.69], [209, 1.69], [226, 2.12], [226, 2.12], [232, 1.89], [232, 1.89], [238, 1.84], [238, 1.84]]}, {"at": "q = (1/2, 1/2, 1/2)", "percent_of_zone": 50.0, "modes_as_cm-1_and_gruneisen_parameter": [[66, 4.3], [66, 4.3], [83, 2.8], [83, 2.8], [88, 2.3], [88, 2.3], [96, 2.3], [96, 2.3], [114, 2.5], [114, 2.5], [116, 2.6], [116, 2.6], [136, 2.3], [136, 2.3], [147, 1.9], [147, 1.9], [168, 1.8], [168, 1.8], [173, 1.75], [173, 1.75], [186, 1.92], [186, 1.92], [195, 2.28], [195, 2.28], [221, 2.41], [221, 2.41], [260, 1.73], [260, 1.73], [282, 1.58], [282, 1.58]]}]}, "measured": ["Measured: volume 15.33 Å³/atom (diffraction)."], "structure": {"cell": {"a": 14.291, "b": 4.69, "c": 4.599}, "sites": [["Ti", "8g", 0.1079, 0.2303, 0.25], ["Pd", "4c", 0, 0.7039, 0.25], ["Pd", "8g", 0.1946, 0.719, 0.25]], "relaxed_in": "r²SCAN", "starting_structure": "a measured one from the Crystallography Open Database"}, "ground_state": {"method": "r²SCAN", "program": "dft", "energy_above_hull_meV_per_atom": 0, "magnetic_order": "none"}, "notes_on_the_results": {"notes": ["The wavevectors were chosen by the learned potentials PET-OMAD and PET-MAD, which give 16.2 and 12.4 × 10⁻⁶/K for the mean coefficient at 300 K, on structures that the potentials relaxed and DFT didn't. In our tests such a set typically missed a denser one's mean coefficient by 1%, and one time in ten by 4%, and an axis by three times as much.", "By 700 K its length along an axis has changed by over 1.7%, beyond which this first-order theory isn't trusted. At face value, and if the crystal stays solid, its mean coefficients in 10⁻⁶/K are 12.3 at 700 K, 12.4 at 1000 K, 12.5 at 1300 K and an average of 12.2 from 300 to 1000 K, none of which is counted as a result.", "No mode at these wavevectors has a negative Grüneisen parameter.", "In DFT the crystal has no imaginary mode at the wavevectors that were calculated for these numbers, near the volume that zero-point motion gives it. The electrons are smeared by 0.25 eV, which can hide an instability that comes from states near the Fermi level. The crystal is stable throughout the zone in the learned potentials PET-OMAD, PET-MAD and PET-OMat, on structures that the potentials relaxed and DFT didn't.", "A separate calculation of its harmonic spectrum, by frozen waves, found no imaginary mode at its own wavevectors."]}, "run_times": {"this_property": ["The learned potential PET-OMAD, relaxation, and quasi-harmonic phonons in supercells (10-atom unit cell): 91 s on 4 vCPUs (AMD EPYC).", "The learned potential PET-MAD, relaxation, and quasi-harmonic phonons in supercells (10-atom unit cell): 2.4 min on 4 vCPUs (AMD EPYC).", "The learned potential PET-OMat, relaxation, and quasi-harmonic phonons in supercells (10-atom unit cell): 82 s on 4 vCPUs (AMD EPYC).", "r²SCAN single point, 26 runs (10 atoms, 378 k-points): 14 to 37 s each on 4 vCPUs, summing to 13 min.", "r²SCAN single point, 72 runs (20 atoms, 96 k-points): 15 to 66 s each on 16 vCPUs, summing to 37 min.", "Together these used 11 vCPU-hours."]}}